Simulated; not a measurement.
{"formula": "CaCu3Ru4O12", "space_group": "Im-3", "property": "magnetic ground state among collinear orders", "method": {"name": "r²SCAN", "program": "dft", "known_error": "On oxides and halides that come out as metals without a U in our tests, it told rightly whether a magnet has a net moment or is an antiferromagnet in 25 of 44, and gave moments to 32 of 38 that have no magnetic order."}, "notes": ["The moments are spins alone, and a site's is that within a sphere whose radius is about 0.4 of its atom's shortest bond. That holds only a third to three quarters of a 4d or 5d ion's spin.", "r²SCAN binds monovalent Cu in oxides too weakly against divalent Cu and the metal, by about 0.1 eV for each Cu atom in our test against measurement. So it makes Cu₂O unstable against CuO and Cu, though the real one is stable.", "Without a U, r²SCAN can turn an insulating oxide or halide with moments into a metal.", "r²SCAN can give a metal moments that are too large, or that the real one lacks, and can choose the wrong order."], "caution": "Some of these results are doubtful; see the notes after them.", "values": {"magnetic_order": "ferrimagnetic", "kind_of_order_is_decided_in_this_method": true, "net_moment_μB_per_formula_unit": 5.0, "magnetisation_T": 0.29, "site_moments_μB": {"Cu": -0.4, "Ru": 0.94, "O": 0.1}, "spin_polarisation_at_fermi_level_percent": -100, "whole_band_gap_of_the_insulating_spin_eV": 0.61, "list_of_orders": [{"order": "the ground state's order (spins opposed in all of the Cu–Ru pairs at 3.21 Å, none of the Cu–Cu pairs at 3.71 Å and none of the Ru–Ru pairs at 3.71 Å)", "energy_meV_per_magnetic_atom": 0}, {"order": "spins opposed in 3/4 of the Cu–Ru pairs at 3.21 Å, 1/3 of the Cu–Cu pairs at 3.71 Å and 1/3 of the Ru–Ru pairs at 3.71 Å", "energy_meV_per_magnetic_atom": 35}, {"order": "spins opposed in 3/4 of the Cu–Ru pairs at 3.21 Å, none of the Cu–Cu pairs at 3.71 Å and half of the Ru–Ru pairs at 3.71 Å", "energy_meV_per_magnetic_atom": 52}]}, "structure": {"cell": {"a": 7.412}, "sites": [["Ca", "2a", 0, 0, 0], ["Cu", "6b", 0, 0.5, 0.5], ["Ru", "8c", 0.25, 0.25, 0.25], ["O", "24g", 0, 0.1724, 0.3082]], "relaxed_in": "r²SCAN", "starting_structure": "a measured one from the Crystallography Open Database"}, "measured": ["Measurements find no magnetic order, at a low temperature, by nuclear magnetic resonance, on a polycrystal (a Pauli paramagnet; Krimmel et al., Physical Review B, 2009)."], "ground_state": {"method": "r²SCAN", "program": "dft", "energy_above_hull_meV_per_atom": 5}, "notes_on_the_results": {"notes": ["By their coarse meshes of k-points, the list's energies can be several meV off.", "The polarisation is averaged over about 0.1 eV, and is negative since it favours the minority spin.", "This is the lowest state found from 15 collinear starts. The list's distances and energies, per Ru, are from rougher runs with fewer k-points, on the structure relaxed from parallel spins. Some spins of a parallel start turned over by themselves, so there is no relaxed parallel state to compare with. The list leaves out further states, from +66 up.", "It is a half-metal, with its gap in the majority spin.", "The ground state leaves out spin–orbit coupling, which is strong on Ru, and can change or remove the moments, and with them the order and any gap."]}}